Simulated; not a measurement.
{"formula": "MgAl6O10", "space_group": "Cm", "property": "effective masses", "method": {"name": "r²SCAN without spin–orbit coupling or phonons, as the bare bands' conductivity masses, averaged over each edge's carriers at 300 K", "program": "The DFT code and BoltzTraP2 26.3.1", "known_error": "We have no test on bands as narrow as its holes', whose masses depend strongly on the functional, and whose real carriers often hop as small polarons, while in our tests the electrons' masses of 12 semiconductors were 8% off HSE06's."}, "notes": ["A carrier's mass is the harmonic mean over directions.", "The distance to the next band is the least at one k-point, among the states within 0.1 eV of the edge.", "Values are capped at 50 mₑ. A heavier mass is only rough, and the interpolation's noise can make it far too light.", "The calculated cell is nearly 5 copies of a smaller one. That folds the bands, so the next band can be the same one, brought from another wavevector.", "The remaining notes are on the crystal's structure and ground state.", "The gap in r²SCAN is typically 20 to 30% too narrow, by our tests."], "caution": "The crystal's structure or ground state is in some doubt; see the notes after the results.", "structure": {"cell": {"a": 9.772, "b": 5.668, "c": 23.122, "beta": 98.43}, "sites": [["Mg", "2a", 0.0014, 0, 0], ["Mg", "2a", 0.0565, 0, 0.1552], ["Mg", "2a", 0.4064, 0, 0.2056], ["Mg", "2a", 0.6505, 0, 0.9487], ["Al", "2a", 0.1205, 0, 0.8731], ["Al", "2a", 0.1471, 0, 0.3892], ["Al", "2a", 0.1929, 0, 0.6063], ["Al", "2a", 0.2476, 0, 0.7504], ["Al", "2a", 0.3262, 0, 0.9753], ["Al", "2a", 0.4649, 0, 0.3614], ["Al", "2a", 0.5103, 0, 0.578], ["Al", "2a", 0.5286, 0, 0.0781], ["Al", "2a", 0.6003, 0, 0.8072], ["Al", "2a", 0.7314, 0, 0.1799], ["Al", "2a", 0.7262, 0, 0.6832], ["Al", "2a", 0.8044, 0, 0.4115], ["Al", "2a", 0.8566, 0, 0.5557], ["Al", "2a", 0.9334, 0, 0.2834], ["Al", "4b", 0.0799, 0.2503, 0.484], ["Al", "4b", 0.1841, 0.2521, 0.283], ["Al", "4b", 0.2792, 0.2495, 0.0781], ["Al", "4b", 0.3751, 0.2547, 0.8732], ["Al", "4b", 0.4724, 0.2554, 0.6842], ["O", "2a", 0.0705, 0, 0.7211], ["O", "2a", 0.088, 0, 0.2428], ["O", "2a", 0.1643, 0, 0.5293], ["O", "2a", 0.196, 0, 0.0321], ["O", "2a", 0.2768, 0, 0.3326], ["O", "2a", 0.2748, 0, 0.8282], ["O", "2a", 0.3776, 0, 0.1225], ["O", "2a", 0.3814, 0, 0.6306], ["O", "2a", 0.4546, 0, 0.924], ["O", "2a", 0.494, 0, 0.4364], ["O", "2a", 0.5704, 0, 0.7256], ["O", "2a", 0.6024, 0, 0.2367], ["O", "2a", 0.6694, 0, 0.5311], ["O", "2a", 0.6815, 0, 0.0366], ["O", "2a", 0.7765, 0, 0.8329], ["O", "2a", 0.7836, 0, 0.3305], ["O", "2a", 0.8623, 0, 0.1289], ["O", "2a", 0.8739, 0, 0.6348], ["O", "2a", 0.972, 0, 0.9168], ["O", "2a", 0.9913, 0, 0.4322], ["O", "4b", 0.026, 0.2492, 0.8327], ["O", "4b", 0.0377, 0.2356, 0.3307], ["O", "4b", 0.1152, 0.2722, 0.6317], ["O", "4b", 0.1391, 0.2776, 0.1289], ["O", "4b", 0.2163, 0.2502, 0.4307], ["O", "4b", 0.2349, 0.219, 0.9241], ["O", "4b", 0.3254, 0.2776, 0.2368], ["O", "4b", 0.3197, 0.2502, 0.7209], ["O", "4b", 0.4214, 0.2247, 0.032], ["O", "4b", 0.4408, 0.2498, 0.5326]], "relaxed_in": "r²SCAN", "starting_structure": "a calculated one from the Materials Project"}, "values": {"electron_mass_mₑ": 0.62, "electron_masses_by_direction_mₑ": {"along a": 0.41, "along b": 0.42, "normal to the ab plane": 17}, "electron_density_of_states_mass_mₑ": 0.72, "effective_density_of_conduction_states_at_300_K_per_cm3": 1.5e+19, "distance_to_the_next_conduction_band_eV": 0.86, "hole_mass_mₑ": 8.0, "hole_masses_by_direction_mₑ": {"along a": 5.0, "along b": 5.7, "normal to the ab plane": "over 50"}, "hole_density_of_states_mass_mₑ": 8.2, "effective_density_of_valence_states_at_300_K_per_cm3": 5.9e+20, "distance_to_the_next_valence_band_eV": 0.04}, "ground_state": {"method": "r²SCAN", "program": "dft", "energy_above_hull_meV_per_atom": 38, "magnetic_order": "none"}, "notes_on_the_results": {"notes": ["Holes: 5.02 mₑ along a, 5.73 along b and over 100000 normal to the ab plane, with a harmonic mean of 8.03. Their density-of-states mass, with all bands and valleys, is 8.22 mₑ. At the edge's own wavevector, the next band lies 0.21 eV lower. Among the states within 0.1 eV of the edge, that vertical distance falls to about 0.04 eV.", "The remaining notes are on the crystal's structure and ground state.", "Learned potentials relaxed some other structures of this formula and put them higher, and DFT didn't calculate them, so one may still be lower."]}, "run_times": {"this_property": ["r²SCAN single point with band energies, 5 runs (68 atoms, 16 k-points): from 34 s (bands at 30 k-points) to 4.7 min (bands at 320 k-points) on 16 vCPUs (AMD EPYC), summing to 13 min.", "BoltzTraP2, band interpolation and Boltzmann transport (68 atoms, 7 bands, 311 irreducible k-points): 3 s on 4 vCPUs (AMD EPYC).", "Together these used 3.4 vCPU-hours."]}}